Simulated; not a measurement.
{"material": "GaN with Ca on 16.7% of the cation sites and Hf on 16.7% of the cation sites, as a (0001) film at +2% biaxial strain", "wanted": "its permittivity, stiffness and piezoelectric constants", "series": ["GaN with 8 X on cation sites and 8 Hf on cation sites, in a cell of 48 formula units, as a film at +2% strain: the element X changes", "GaN with 8 Ca on cation sites and 8 X on cation sites, in a cell of 48 formula units, as a film at +2% strain: the element X changes", "GaN with n Ca on cation sites and n Hf on cation sites, in a cell of 48 formula units, as a film at +2% strain: the number n changes", "GaN with 8 Ca on cation sites and 8 Hf on cation sites, in a cell of 48 formula units, as a film: the strain changes"], "method": "Plane-wave PAW DFT in our DFT code, at 0 K, in a neutral periodic cell of 48 formula units, Ga32Ca8Hf8N48, with a smooth cutoff centred at 570 eV (510 in HSE06). Structures were searched with the learned potential PET-MAD, and relaxed on the forces of r²SCAN+rVV10. The cations are in one fixed quasi-random arrangement. The film is a bulk cell with no surfaces, whose plane is held at this strain from the same composition's stress-free wurtzite phase (positive is tensile). Its height is free. Values in r²SCAN, PBEsol and LDA are each relaxed again in that functional, on its own lattice. Gaps are between the last filled and the first empty level on four k-points that include Γ, after a search for lower electronic states, and HSE06's are on the r²SCAN+rVV10 structures. Optical permittivities and Born charges are by perturbation theory, on k-points that our DFT code refines. The ions' harmonic response, the stiffness and the Berry phases are by finite differences on a shifted 2×2×2 k-mesh.", "definitions": "Permittivities are relative and at fixed strain, stiffnesses are at fixed field, and piezoelectric constants are the proper ones. All are those of one domain, with no part from moving walls, hopping defects or a change of phase. Axis 3 is c, from a cation to the anion that it bonds along c, and the tensors are averaged about it. d33f = e33/C33 and e31f = e31 − e33·C13/C33 are a clamped film's, kt² = e33²/(e33² + ε₀·ε33·C33), and the sound speed is the longitudinal one at open circuit. Stiffnesses are the slopes of the stress in the strained state, and C13 is that of σ3. The effective polar frequency is that at which one vibration with all the Born charges' strength would give the ions' part of the permittivity. The shifts are means along axis 3, for a field or a strain along it, and linearity is tested only there. Coordinations are Hoppe's effective ones.", "known_errors": ["Mean errors of r²SCAN+rVV10 against measurements at room temperature, with marks that were set beforehand: undoped wurtzites' stiffness, 5% on 15 values (mark 10%); undoped wurtzites' piezoelectric constants, 17% on 6 values (mark 20%); undoped wurtzites' static permittivity, 8% on 5 values (mark 15%); d33 in wurtzite alloys other than AlScN, 57% on 4 values (mark 30%), which misses; their gain in d33, 37% on 6 changes with doping (mark 50%); wurtzites' optical permittivity, 12% on 11 values (mark 10%) and 37% on 5 changes with doping (mark 50%), which misses.", "For GaN alone, the sizes were off by these amounts: static permittivity +0 to +1% (2 values); stiffness −2 to +5% (5 values); optical permittivity +1% (1 value).", "Most alloys' measured values are films' or resonators', and laboratories differ by up to about half, so that error may not all be the method's. Strained films, GaN's piezoelectric constants and hosts other than AlN, GaN and ZnO weren't checked against measurements.", "Against denser k-meshes, in three alloys, the semilocal permittivities, stiffnesses and e33 moved by 0.2% at most, and the shears' e by under 2%.", "In 8 polar cells VASP, along our DFT code's patterns of shifts, differed on average by 12.6% in the ions' part of ε33, 1.2% in e33 and 0.3% in C33.", "In 12 nitride alloys, the standard deviation between two or three quasi-random arrangements was 0 to 8% in e33, 1 to 12% in d33f and 0 to 5% in ε33."], "phases": {"wurtzite": {"static_permittivity_33": {"r²SCAN+rVV10": 14.41, "r²SCAN": 14.62, "PBEsol": 15.45, "LDA": 14.91}, "static_permittivity_11": {"r²SCAN+rVV10": 11.6, "r²SCAN": 11.76, "PBEsol": 12.3, "LDA": 11.87}, "optical_permittivity_33": {"r²SCAN+rVV10": 5.96, "r²SCAN": 5.93, "PBEsol": 6.58, "LDA": 6.44}, "optical_permittivity_11": {"r²SCAN+rVV10": 5.89, "r²SCAN": 5.86, "PBEsol": 6.44, "LDA": 6.34}, "e33_C_per_m2": {"r²SCAN+rVV10": 1.9, "r²SCAN": 1.77, "PBEsol": 1.92, "LDA": 2.06}, "e31_C_per_m2": {"r²SCAN+rVV10": -0.38, "r²SCAN": -0.33, "PBEsol": -0.37, "LDA": -0.43}, "e15_C_per_m2": {"r²SCAN+rVV10": -0.17, "r²SCAN": -0.14, "PBEsol": -0.17, "LDA": -0.19}, "d33f_pm_per_V": {"r²SCAN+rVV10": 9.99, "r²SCAN": 9.33, "PBEsol": 10.81, "LDA": 11.06}, "e31f_C_per_m2": {"r²SCAN+rVV10": -1.41, "r²SCAN": -1.26, "PBEsol": -1.44, "LDA": -1.62}, "thickness_coupling_kt2_percent": {"r²SCAN+rVV10": 13.0, "r²SCAN": 11.3, "PBEsol": 13.2, "LDA": 14.7}, "C33_GPa": {"r²SCAN+rVV10": 190, "r²SCAN": 190, "PBEsol": 177, "LDA": 187}, "C11_GPa": {"r²SCAN+rVV10": 231, "r²SCAN": 227, "PBEsol": 220, "LDA": 236}, "C12_GPa": {"r²SCAN+rVV10": 112, "r²SCAN": 106, "PBEsol": 106, "LDA": 117}, "C13_GPa": {"r²SCAN+rVV10": 103, "r²SCAN": 99, "PBEsol": 99, "LDA": 108}, "C44_GPa": {"r²SCAN+rVV10": 75, "r²SCAN": 75, "PBEsol": 71, "LDA": 74}, "sound_speed_along_c_km_per_s": {"r²SCAN+rVV10": 5.96, "r²SCAN": 5.92, "PBEsol": 5.76, "LDA": 5.88}, "gap_eV": {"r²SCAN+rVV10": 1.58, "r²SCAN": 1.58, "PBEsol": 1.19, "LDA": 1.35, "HSE06": 2.37}, "lattice_constants_A": {"r²SCAN+rVV10": [3.415, 5.177], "r²SCAN": [3.422, 5.197], "PBEsol": [3.416, 5.179], "LDA": [3.384, 5.123]}, "what_explains_them_in_r²SCAN+rVV10": {"c_over_a": 1.516, "mean_u": 0.3948, "least_and_most_buckling_of_a_column_A": [0.2, 0.69], "volume_per_cation_site_A3": 26.14, "density_g_per_cm3": 6.158, "by_element": {"Ga": {"coordination": 3.9, "bond_A": 1.976, "bader_charge_e": 1.62, "born_charge_11_33_e": [2.76, 2.81], "shift_against_N_pm_per_MV_per_cm": 0.36, "shift_against_N_pm_per_percent_of_strain": 0.93}, "Ca": {"coordination": 4.1, "bond_A": 2.311, "bader_charge_e": 1.46, "born_charge_11_33_e": [2.16, 2.32], "shift_against_N_pm_per_MV_per_cm": 0.54, "shift_against_N_pm_per_percent_of_strain": 2.55}, "Hf": {"coordination": 4.0, "bond_A": 2.061, "bader_charge_e": 2.32, "born_charge_11_33_e": [3.47, 4.01], "shift_against_N_pm_per_MV_per_cm": 0.48, "shift_against_N_pm_per_percent_of_strain": 2.19}, "N": {"coordination": 3.6, "bond_A": 2.008, "bader_charge_e": -1.71, "born_charge_11_33_e": [-2.78, -2.93]}}, "mean_stress_in_the_plane_GPa": 4.9, "effective_polar_frequency_11_33_per_cm": [471, 407], "ions'_part_of_the_permittivity_33": {"linear": 8.45, "between fields of ±1 MV/cm": 8.47}, "with_the_ions_clamped": {"e33_C_per_m2": -0.69, "C33_GPa": 339}, "ions'_part_of_e33_C_per_m2": {"linear": 2.59, "between strains of ±0.5%": 2.59}}}}, "changes": {"from": "GaN with Ca on 16.7% of the cation sites and Hf on 16.7% of the cation sites, as a (0001) film at 0% biaxial strain", "the wurtzite phase's static permittivity along c": {"r²SCAN+rVV10": 0.96, "r²SCAN": 0.9, "PBEsol": 1.19, "LDA": 1.22, "methods_agree_on_the_sign": "yes"}, "the wurtzite phase's e33, in C/m²": {"r²SCAN+rVV10": 0.48, "r²SCAN": 0.47, "PBEsol": 0.53, "LDA": 0.55, "methods_agree_on_the_sign": "yes"}, "the wurtzite phase's d33 with its plane clamped, in pm/V": {"r²SCAN+rVV10": 3.6, "r²SCAN": 3.47, "PBEsol": 4.2, "LDA": 4.24, "methods_agree_on_the_sign": "yes"}, "the wurtzite phase's thickness coupling kt², in %": {"r²SCAN+rVV10": 5.9, "r²SCAN": 5.4, "PBEsol": 6.4, "LDA": 6.9, "methods_agree_on_the_sign": "yes"}, "the wurtzite phase's C33, in GPa": {"r²SCAN+rVV10": -32, "r²SCAN": -31, "PBEsol": -33, "LDA": -34, "methods_agree_on_the_sign": "yes"}}, "r²SCAN+rVV10_structure_of_the_wurtzite_phase": {"cell_A": [[10.244, 0.0, 0.0], [0.0, 11.829, 0.0], [0.0, 0.0, 10.353]], "fractional_positions": {"Ga": "0.9983 0.0096 0.9992; 0.1689 0.2408 0.0028; 0.0019 0.1571 0.2516; 0.9939 0.0061 0.5046; 0.1547 0.2585 0.5032; 0.9966 0.1725 0.7507; 0.1611 0.4155 0.7475; 0.9835 0.6706 0.2595; 0.1586 0.9294 0.2568; 0.9929 0.4960 0.5134; 0.9916 0.6695 0.7428; 0.1596 0.9181 0.7513; 0.3291 0.1644 0.2634; 0.5081 0.4069 0.2642; 0.5099 0.2480 0.5050; 0.3366 0.4977 0.0159; 0.5053 0.7396 0.9997; 0.5129 0.9231 0.2609; 0.5228 0.7538 0.5050; 0.5063 0.9025 0.7506; 0.8357 0.2449 0.9963; 0.6710 0.1579 0.2586; 0.6746 0.9973 0.5079; 0.8342 0.2439 0.5047; 0.6732 0.1672 0.7453; 0.8313 0.4119 0.7481; 0.6582 0.4934 0.9987; 0.8338 0.9224 0.2595; 0.6787 0.5003 0.5067; 0.8298 0.7559 0.5113; 0.6746 0.6640 0.7508; 0.8425 0.9295 0.7504", "Ca": "0.1633 0.4061 0.2318; 0.3369 0.9954 0.9932; 0.3392 0.9975 0.4870; 0.3278 0.1615 0.7291; 0.5057 0.4197 0.7397; 0.3342 0.6802 0.7564; 0.6658 0.0055 0.9863; 0.8235 0.7621 0.9783", "Hf": "0.9949 0.4982 0.9819; 0.1530 0.7541 0.0112; 0.1527 0.7521 0.4920; 0.5004 0.2562 0.0053; 0.3398 0.6718 0.2371; 0.3271 0.4961 0.4901; 0.8318 0.4090 0.2469; 0.6732 0.6660 0.2471", "N": "0.9958 0.9991 0.1927; 0.1648 0.2187 0.1887; 0.9961 0.1676 0.4411; 0.1486 0.4221 0.4505; 0.0047 0.0110 0.6907; 0.1378 0.2643 0.6888; 0.0023 0.1742 0.9418; 0.1729 0.4153 0.9621; 0.9752 0.5165 0.1800; 0.1516 0.7517 0.2135; 0.9826 0.6583 0.4492; 0.1360 0.9145 0.4396; 0.9951 0.5012 0.7083; 0.1377 0.7593 0.6851; 0.0097 0.6609 0.9315; 0.1435 0.9116 0.9429; 0.3375 0.9960 0.2309; 0.5047 0.2459 0.2087; 0.3294 0.1988 0.4494; 0.5158 0.4178 0.4544; 0.3339 0.9651 0.7098; 0.5229 0.2385 0.6848; 0.3343 0.1860 0.9498; 0.4923 0.4236 0.9653; 0.3586 0.5017 0.2160; 0.5107 0.7576 0.1974; 0.3368 0.6737 0.4428; 0.5326 0.9040 0.4434; 0.3074 0.4971 0.6801; 0.5297 0.7469 0.6846; 0.3267 0.6641 0.9976; 0.5076 0.8829 0.9340; 0.6719 0.0010 0.2093; 0.8367 0.2401 0.1902; 0.6734 0.1641 0.4454; 0.8361 0.4123 0.4452; 0.6731 0.0005 0.6981; 0.8353 0.2512 0.6923; 0.6717 0.1930 0.9331; 0.8220 0.4117 0.9454; 0.6636 0.4910 0.1957; 0.8342 0.7590 0.2075; 0.6769 0.6623 0.4436; 0.8371 0.9176 0.4515; 0.6976 0.5112 0.6878; 0.8338 0.7558 0.7026; 0.6471 0.6451 0.9424; 0.8547 0.9392 0.9297"}}, "run_times": ["one phase's search with PET-MAD, and its r²SCAN+rVV10 relaxations in our DFT code, 2 runs (96 atoms): 206 to 270 s each on 8 vCPUs (AMD EPYC).", "one phase's r²SCAN+rVV10 relaxations in our DFT code as a clamped film, with starts and steps from PET-MAD (96 atoms): 153 s on 8 vCPUs (Intel Xeon).", "r²SCAN+rVV10 relaxations and responses to fields and strains, for 1 phase, in our DFT code (96 atoms): 151 s on one H100.", "the phases relaxed again in r²SCAN, in our DFT code, with steps from PET-MAD (96 atoms): 284 s on 8 vCPUs (Intel Xeon).", "r²SCAN relaxations and responses to fields and strains, for 1 phase, in our DFT code (96 atoms): 104 s on one H100.", "the phases relaxed again in PBEsol, in our DFT code, with steps from PET-MAD (96 atoms): 214 s on 8 vCPUs (Intel Xeon).", "PBEsol relaxations and responses to fields and strains, for 1 phase, in our DFT code (96 atoms): 84 s on one H100.", "the phases relaxed again in LDA, in our DFT code, with steps from PET-MAD (96 atoms): 227 s on 8 vCPUs (Intel Xeon).", "LDA relaxations and responses to fields and strains, for 1 phase, in our DFT code (96 atoms): 76 s on one H100.", "HSE06 single points in our DFT code, with a search for lower electronic states (96 atoms): 15 s on one H100."]}